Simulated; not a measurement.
{"series": "Sb adatoms on faces of Nb", "what_changes": "the face", "about": "These values are gathered from the members' own records, and the series may have further members that aren't given here. A pair of members is compared in the methods that have both. The methods disagree on it if two put it in opposite orders, each by more than any stated margin, and it's otherwise too close to tell if one is within that margin. Signs are counted likewise. A percentage is null where the mean size is within the margin. Agreement between methods doesn't show that they're right.", "quantities": [{"quantity": "barrier for hopping, in the easiest direction, in eV", "methods_and_checks": ["Plane-wave PAW in the DFT code. Sites and paths were searched on a learned potential that was corrected to each member's first method, and were converged in every semilocal one, while any hybrid's values are single points. A barrier for hopping is the highest saddle on the lowest route that was found from the adatom's lowest site to a copy of it, less that site's energy. On flat faces, mostly of metals, r²SCAN+rVV10's barriers have a median error of 26% against 87 measurements, which misses our mark of 20%."], "members": [{"member": "Nb(100)", "r²SCAN+rVV10": 1.869, "PBEsol": 1.755, "RPBE": 1.738}, {"member": "Nb(110)", "r²SCAN+rVV10": 0.376, "PBEsol": 0.408, "RPBE": 0.36}], "agreement": {"margin": 0.02, "all methods": {"on_each_member's_sign": {"agree": 2, "disagree": 0}, "on_each_pair's_order": {"agree": 1, "disagree": 0}}, "PBEsol against r²SCAN+rVV10": {"on_each_member's_sign": {"agree": 2, "disagree": 0}, "on_each_pair's_order": {"agree": 1, "disagree": 0}, "mean_difference": -0.041, "mean_absolute_difference_as_percent_of_the_mean_size": 6.5, "mean_absolute_difference_in_changes_between_members_as_percent_of_their_mean_size": 9.8}, "RPBE against r²SCAN+rVV10": {"on_each_member's_sign": {"agree": 2, "disagree": 0}, "on_each_pair's_order": {"agree": 1, "disagree": 0}, "mean_difference": -0.0735, "mean_absolute_difference_as_percent_of_the_mean_size": 6.5, "mean_absolute_difference_in_changes_between_members_as_percent_of_their_mean_size": 7.7}}}, {"quantity": "adsorption energy, in eV", "methods_and_checks": ["Plane-wave PAW in the DFT code. Sites and paths were searched on a learned potential that was corrected to each member's first method, and were converged in every semilocal one, while any hybrid's values are single points. An adsorption energy is from the clean slab and the free atom, and is negative where the atom binds. Against 26 measured adsorption energies of metal atoms, nearly all on metals, r²SCAN+rVV10's median error is 26% (0.53 eV; always guessing the measured median gives 15%), and it binds too strongly in 21. That misses our mark of 10%."], "members": [{"member": "Nb(100)", "r²SCAN+rVV10": -5.742, "PBEsol": -5.823, "RPBE": -4.854}, {"member": "Nb(110)", "r²SCAN+rVV10": -4.577, "PBEsol": -4.696, "RPBE": -3.87}], "agreement": {"margin": 0.02, "all methods": {"on_each_member's_sign": {"agree": 2, "disagree": 0}, "on_each_pair's_order": {"agree": 1, "disagree": 0}}, "PBEsol against r²SCAN+rVV10": {"on_each_member's_sign": {"agree": 2, "disagree": 0}, "on_each_pair's_order": {"agree": 1, "disagree": 0}, "mean_difference": -0.1, "mean_absolute_difference_as_percent_of_the_mean_size": 1.9, "mean_absolute_difference_in_changes_between_members_as_percent_of_their_mean_size": 3.3}, "RPBE against r²SCAN+rVV10": {"on_each_member's_sign": {"agree": 2, "disagree": 0}, "on_each_pair's_order": {"agree": 1, "disagree": 0}, "mean_difference": 0.797, "mean_absolute_difference_as_percent_of_the_mean_size": 15.5, "mean_absolute_difference_in_changes_between_members_as_percent_of_their_mean_size": 15.5}}}]}